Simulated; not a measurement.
{"formula": "Cs2Li2GeO4", "space_group": "P-1", "property": "surface energy and band edges", "of": {"face": "(1 0 1)", "termination": "Li, with 2 Cs at 0.43 Å beneath it as cut"}, "method": {"name": "r²SCAN on a slab, with HSE06 for the band edges that are marked so", "program": "dft", "known_error": "In our tests on ten faces, ionisation energies were on average 0.4 eV off in HSE06 and 0.8 in r²SCAN, and up to 1.1 and 1.7 too low (MgO), and seven faces' affinities 0.3 and 0.4 eV off on average, and up to 0.9 and 1.2; the surface energy is untested."}, "notes": ["The cut breaks 17.6 Cs–O (3.03 to 3.50 Å) and 3.5 Li–O (1.97 Å) bonds per nm², for the two new faces together.", "The slab is bare and stoichiometric. A learned potential (PET-OMat) chose its cut and starting positions, from which r²SCAN relaxed it, with its middle held. A reconstruction may have been missed.", "The remaining notes are on the crystal's structure and ground state.", "The gap in r²SCAN is typically 20 to 30% too narrow, by our tests."], "values": {"surface_energy_J_per_m2": 0.31, "ionisation_energy_eV": 3.71, "electron_affinity_eV": -0.67, "ionisation_energy_hse06_eV": 4.48, "electron_affinity_hse06_eV": -0.84, "tensile_surface_stress_averaged_over_directions_N_per_m": 0.5, "outer_atoms_move_out_from_slab_middle_A": {"Li": -0.32}}, "structure": {"cell": {"a": 5.678, "b": 5.825, "c": 9.434, "alpha": 84.25, "beta": 76.22, "gamma": 86.99}, "sites": [["Cs", "2i", 0.0174, 0.1487, 0.2875], ["Cs", "2i", 0.2859, 0.7306, 0.016], ["Li", "2i", 0.1946, 0.5866, 0.4215], ["Li", "2i", 0.4322, 0.1835, 0.4397], ["Ge", "2i", 0.3615, 0.3182, 0.7054], ["O", "2i", 0.1426, 0.3599, 0.5958], ["O", "2i", 0.2353, 0.2006, 0.8826], ["O", "2i", 0.4063, 0.8608, 0.3988], ["O", "2i", 0.4811, 0.4291, 0.2902]], "relaxed_in": "r²SCAN", "starting_structure": "a measured one from the Crystallography Open Database", "slab": {"atoms": 54, "thickness_A": 15.9, "surface_cell": {"a": 5.82, "b": 9.78, "gamma": 86.2}}}, "ground_state": {"method": "r²SCAN", "program": "dft", "energy_above_hull_meV_per_atom": 0, "magnetic_order": "none"}, "notes_on_the_results": {"notes": ["The slab's lowest empty level lies 1.0 eV below the crystal's conduction band. It isn't counted as a state of the face, since it is bound by under 0.7 eV, if at all, and so probably spreads into the vacuum."]}, "run_times": {"this_property": ["The learned potential PET-OMat, first guess at the structure, which DFT may not use (18 atoms): 11 s on 4 vCPUs (Intel Xeon).", "The learned potential PET-OMat, screening and relaxations of candidate slabs, 3 runs (at most 128 atoms): from 84 s (1 face) to 13 min (16 faces) on 16 vCPUs (AMD EPYC), summing to 16 min.", "r²SCAN relaxation in a fixed cell, 5 runs (cell with vacuum): from 11 s (54 atoms, 9 k-points, 2 steps) to 53 s (54 atoms, 6 k-points, 4 steps) on 16 vCPUs, summing to 2.1 min.", "r²SCAN relaxation in a fixed cell (36 atoms, 6 k-points, cell with vacuum, 6 steps): 4 s on one H100 GPU.", "r²SCAN single point, 6 runs: from 11 s (18 atoms, 48 k-points) to 60 s (36 atoms, 12 k-points, cell with vacuum) on 4 vCPUs, summing to 3.6 min.", "r²SCAN single point, 6 runs (cell with vacuum): from 12 s (54 atoms, 12 k-points) to 32 s (54 atoms, 16 k-points) on 16 vCPUs, summing to 1.8 min.", "r²SCAN single point with band energies, 3 runs (54 atoms, cell with vacuum): from 36 s to 56 s (both of those: 12 k-points, bands at 22 k-points) on 16 vCPUs, summing to 2.2 min.", "r²SCAN single point with band energies, 2 runs (18 atoms, 24 k-points, bands at 1 k-point): 13 s each on 4 vCPUs (Intel Xeon).", "HSE06 single point, 4 runs: from 8 s (18 atoms, 24 k-points) to 78 s (36 atoms, 9 k-points, cell with vacuum) on 16 vCPUs, summing to 2.7 min.", "Together these used 7.0 vCPU-hours and 4 s of an H100.", "These runs were for 3 cuts of its faces together."]}}